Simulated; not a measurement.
{"formula": "Na2IrO3", "space_group": "C2/m", "property": "relaxed structure and ground state", "method": {"name": "optB86b-vdW", "program": "VASP 6.6.1", "in_general": "The crystal is relaxed with density functional theory in VASP, a plane-wave PAW code, using optB86b-vdW, a nonlocal van der Waals functional, with spin. DFT starts from a learned potential's guess (PET-MAD or PET-OMat) where that lies near the starting structure, and from the starting structure too where the guess goes far. A few collinear magnetic orders are tried wherever a moment survives, and the relaxation keeps the starting symmetry unless such an order lowers it. All this is at 0 K, for perfectly ordered crystals, without zero-point energy, spin–orbit coupling or a Hubbard U. VASP gives the energies, forces and stresses, and our own optimiser moves the atoms and the cell, with the stress corrected for the finite cutoff.", "caveats": ["The ground state's runs didn't search the filling of the open d or f shell, so a state of lower energy, perhaps with a gap, may have been missed."]}, "caution": "Some of these results are doubtful; see the notes after them.", "values": {"volume_Å3_per_atom": 11.37, "density_g_per_cm3": 6.96, "formation_energy_eV_per_atom": -1.339, "band_gap_eV": 0.0, "magnetic_order": "ferromagnetic", "net_spin_moment_μB_per_formula_unit": 1.0, "largest_atomic_spin_moment_μB": 0.45}, "structure": {"cell": {"a": 5.491, "b": 9.476, "c": 5.566, "beta": 109.53}, "sites": [["Na", "2a", 0, 0, 0], ["Na", "2d", 0, 0.5, 0.5], ["Na", "4g", 0, 0.3406, 0], ["Ir", "4h", 0, 0.1669, 0.5], ["O", "4i", 0.2048, 0, 0.7085], ["O", "8j", 0.2463, 0.1841, 0.2942]], "relaxed_in": "optB86b-vdW", "starting_structure": "a calculated one from the Materials Project", "before_relaxation": {"space_group": "C2/m", "cell": {"a": 5.477, "b": 9.47, "c": 5.533, "beta": 109.67}, "sites": [["Na", "2a", 0, 0, 0], ["Na", "2d", 0, 0.5, 0.5], ["Na", "4g", 0, 0.3405, 0], ["Ir", "4h", 0, 0.1669, 0.5], ["O", "4i", 0.204, 0, 0.709], ["O", "8j", 0.2453, 0.1843, 0.2928]]}}, "notes_on_the_results": {"notes": ["Relaxed Na₂IrO₃: space group C2/m, 12 atoms in the primitive cell, 11.37 Å³ per atom, 6.96 g/cm³", "Neighbours: Na1 has 6 O (2 at 2.26 and 4 at 2.46 Å) [NaO₆ octahedron, angles 79 to 101°]. Na2 has 6 O at 2.29 Å [NaO₆ octahedron, angles 81 to 99°]. Na3 has 6 O (2 at 2.29, 2 at 2.40 and 2 at 2.49 Å) [NaO₆ octahedron, angles 78 to 102°]. Ir has 6 O (2 at 2.04, 2 at 2.05 and 2 at 2.06 Å) [IrO₆ octahedron, angles 79 to 95°]. O1 has 2 Ir at 2.06 Å and 4 Na (1 at 2.26, 1 at 2.29 and 2 at 2.40 Å). O2 has 2 Ir at 2.04 and 2.05 Å (101° apart) and 4 Na (2 at 2.29, 1 at 2.46 and 1 at 2.49 Å). The shortest Na–Na distance is 3.02 Å, Na–Ir 3.16 Å and Ir–Ir 3.16 Å.", "Formation energy: −1.339 eV per atom, from bcc Na (space group Im-3m), fcc Ir (space group Fm-3m) and O₂ molecules.", "Magnetism: undecided, since the lowest states are too close to rank with confidence. One has opposed spins and no net moment, and the results here are for another, which is ferromagnetic, with a net moment of 1.00 μB per formula unit (μ₀M = 0.171 T). The moments within atomic spheres, whose radii are about 0.4 of each atom's shortest bond and so grow with it, are Ir 0.45, O1 0.10, O2 0.12 μB.", "This is the lowest state found from 14 collinear starts. On the structure relaxed from parallel spins, rougher runs with fewer k-points give the states these energies in meV per Ir, by the share of Ir–Ir pairs that are opposed: parallel, 0; none at 3.16 Å and all at 5.55 Å, +2.5; 1/3 at 3.16 Å and all at 5.55 Å, +25; 1/3 at 3.16 Å and none at 5.55 Å, +25. With the full k-points, and relaxed only where that promised a gain, the best other state lies 0.7 meV per Ir higher. The list leaves out further states, from +26 up.", "Band gap (optB86b-vdW): none, so it is a metal. The density of states at the Fermi level, averaged over about 0.1 eV, is 0.62 per eV per atom. Its spin polarisation is 97%, in favour of the minority spin. It is a half-metal: the majority spin has a gap of 1.83 eV, with the Fermi level 0.08 eV above the gap's lower edge."]}, "run_times": {"this_calculation": ["VASP, optB86b-vdW single point, 10 runs (12 atoms): from 44 s (96 k-points, light settings) to 5.7 min (8×8×8 k-mesh, spin-polarised) on 16 vCPUs, summing to 21 min.", "VASP, optB86b-vdW single point, 13 runs (spin-polarised): from 92 s (24 atoms, 54 k-points, light settings) to 48 min (48 atoms, 128 k-points) on 32 vCPUs, summing to 93 min.", "The learned potential PET-OMat, finite-difference Hessian to precondition DFT's relaxation, 2 runs: 11 s (12 atoms) and 18 s (48 atoms) on 4 vCPUs (AMD EPYC).", "VASP, optB86b-vdW relaxation (12 atoms, 160 k-points, spin-polarised, 4 steps): 6.6 min on 16 vCPUs (Intel Xeon).", "VASP, optB86b-vdW relaxation (48 atoms, 48 k-points, spin-polarised, 5 steps): 47 min on 32 vCPUs (AMD EPYC).", "VASP, optB86b-vdW single point with band energies (12 atoms, 8×8×8 k-mesh, bands at 248 k-points, spin-polarised): 8.1 min on 16 vCPUs (AMD EPYC).", "Together these used 84 vCPU-hours."]}}